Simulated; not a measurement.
{"formula": "C15H12FN3O2", "space_group": "P-1", "property": "spin–orbit splittings at the band edges", "method": {"name": "r²SCAN with spin–orbit coupling", "program": "dft", "known_error": "In our tests on 11 semiconductors with no atom heavier than tellurium, r²SCAN's split-off energies were typically 5% under the measured ones (in Carrier and Wei, arXiv:cond-mat/0403409), while its gaps are usually too narrow, and its spin splittings have had only one test against measurement (Sakano et al., arXiv:1205.3005)."}, "notes": ["The bands, and so the gap, were made self-consistent with spin–orbit coupling, with no atom moved.", "The crystal has an inversion, which with time reversal keeps every level twofold, so no band's spins are split.", "Coordinates of k are in the reciprocal axes of the conventional cell.", "The remaining notes are on the crystal's structure and ground state.", "In a crystal of molecules, the gap in r²SCAN+rVV10 was typically 35 to 45% narrower than by G₀W₀ in our tests."], "structure": {"cell": {"a": 6.167, "b": 7.413, "c": 14.251, "alpha": 79.94, "beta": 84.9, "gamma": 86.43}, "sites": [["C", "2i", 0.0161, 0.3028, 0.1059], ["C", "2i", 0.0376, 0.6991, 0.7977], ["C", "2i", 0.1174, 0.2331, 0.2661], ["C", "2i", 0.1211, 0.332, 0.6442], ["C", "2i", 0.2199, 0.2456, 0.0699], ["C", "2i", 0.2446, 0.1523, 0.6442], ["C", "2i", 0.2727, 0.7096, 0.1377], ["C", "2i", 0.2977, 0.9006, 0.5667], ["C", "2i", 0.3221, 0.1667, 0.2332], ["C", "2i", 0.3722, 0.1772, 0.1347], ["C", "2i", 0.4052, 0.0851, 0.7076], ["C", "2i", 0.4387, 0.3464, 0.3876], ["C", "2i", 0.453, 0.194, 0.7805], ["C", "2i", 0.4666, 0.8258, 0.6264], ["C", "2i", 0.4819, 0.0827, 0.301], ["H", "2i", 0.1079, 0.3996, 0.5704], ["H", "2i", -0.0444, 0.3088, 0.6766], ["H", "2i", 0.0772, 0.2277, 0.3421], ["H", "2i", 0.0936, 0.8647, 0.4682], ["H", "2i", 0.0958, 0.7097, 0.1454], ["H", "2i", 0.1978, 0.6478, 0.7745], ["H", "2i", 0.196, 0.4211, 0.6834], ["H", "2i", 0.2568, 0.2561, -0.0067], ["H", "2i", 0.3051, 0.6961, 0.484], ["H", "2i", 0.3288, 0.7923, 0.0699], ["H", "2i", 0.3448, 0.5707, 0.1418], ["H", "2i", 0.5334, 0.1317, 0.1084], ["O", "2i", 0.3148, 0.2636, 0.8312], ["O", "2i", 0.3334, 0.7918, 0.2153], ["N", "2i", 0.1933, 0.0612, 0.5772], ["N", "2i", 0.2324, 0.8145, 0.5002], ["N", "2i", 0.375, 0.4874, 0.4063], ["F", "2i", 0.1372, 0.6357, 0.9552]], "relaxed_in": "r²SCAN+rVV10", "starting_structure": "a measured one from the Crystallography Open Database"}, "values": {"r²SCAN_gap_without_the_coupling_eV": 2.89, "r²SCAN_gap_with_the_coupling_eV": 2.89, "valence_top_at": "zone-boundary point k = (0, 0.5, 0)", "conduction_bottom_at": "near k = (0.17, 0, −0.25)", "valence_spin_splitting_meV": 0, "valence_spin_splitting_coefficient_α_eV_Å": 0, "conduction_spin_splitting_meV": 0, "conduction_spin_splitting_coefficient_α_eV_Å": 0}, "ground_state": {"method": "r²SCAN+rVV10", "program": "dft", "energy_above_hull_meV_per_atom": 256, "magnetic_order": "none"}, "notes_on_the_results": {"notes": ["Without the coupling, neither edge is a threefold level that lies clear of the other bands, so no split-off energy is given.", "The remaining notes are on the crystal's structure and ground state.", "Its volume ends 8% smaller than in the measured structure from which it began. The calculation leaves out thermal and zero-point expansion."]}, "run_times": {"this_property": ["r²SCAN single point, 2 runs (66 atoms): 11 s (18 k-points) and 29 s (60 k-points) on 16 vCPUs (Intel Xeon).", "r²SCAN single point with band energies, 2 runs (66 atoms, 18 k-points): 30 s (bands at 44 k-points) and 38 s (bands at 72 k-points) on 16 vCPUs (Intel Xeon).", "r²SCAN+SOC single point with band energies (66 atoms, 18 k-points, with a search for the band edges over many further k-points): 24 s on 16 vCPUs (AMD EPYC).", "Together these used 35 vCPU-minutes."]}}